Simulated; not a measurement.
{"formula": "CsTlCuF6", "space_group": "Imma", "property": "refractive index and optical absorption", "method": {"name": "r²SCAN by independent particles, moved to HSE06's gap, without excitons, local fields, phonons or spin–orbit coupling", "program": "dft", "known_error": "We have no test on magnets, and in our tests on 54 other crystals with direct gaps over 1.2 eV, it missed the refractive index measured below the gap by 3% on average."}, "notes": ["The onsets share the error of HSE06's gap. In our tests on 44 magnetic insulators of 3d metals, HSE06 missed the measured gap, mostly an edge of absorption, by 0.7 eV on average, and was usually too wide.", "The remaining notes are on the crystal's structure and ground state.", "r²SCAN can choose the wrong magnetic order, or give one to a crystal that really has none."], "caution": "Some of these results are doubtful; see the notes after them.", "structure": {"cell": {"a": 7.3, "b": 8.008, "c": 10.919}, "sites": [["Cs", "4e", 0, 0.25, 0.5866], ["Tl", "4a", 0, 0, 0], ["Cu", "4c", 0.25, 0.25, 0.25], ["F", "4e", 0, 0.25, 0.2841], ["F", "4e", 0, 0.25, 0.9084], ["F", "16j", 0.2243, 0.0671, 0.1174]], "relaxed_in": "r²SCAN", "starting_structure": "a calculated one from the Materials Project"}, "values": {"refractive_index_at_long_wavelengths": 1.56, "electronic_permittivity": 2.45, "refractive_index_at_589_nm": 1.59, "refractive_index_at_589_nm_by_polarisation": {"along a": 1.62, "along b": 1.56, "along c": 1.59}, "birefringence_at_long_wavelengths": 0.058, "birefringence_at_589_nm": 0.057, "abbe_number": 24, "onset_of_direct_absorption_at_1_per_μm_eV": 3.46, "onset_above_band_gap_eV": 0.32, "onset_of_direct_absorption_at_10_per_μm_eV": 3.57, "direct_absorption_at_589_nm_per_μm": 0, "efficiency_of_an_ideal_solar_cell_0.5_μm_thick_by_direct_absorption_percent": 1.3}, "ground_state": {"method": "r²SCAN", "program": "dft", "energy_above_hull_meV_per_atom": 12, "magnetic_order": "antiferromagnetic"}, "notes_on_the_results": {"notes": ["Every transition is moved up by 2.39 eV, which makes the least direct gap 3.14 eV, as in HSE06. That is also its band gap.", "The transition across r²SCAN's least direct gap is forbidden or nearly so: its Kane energy 2|p|²/m is under 0.01 eV. No transition at that point up to 3.0 eV higher has a mean Kane energy of 1 eV.", "Direct absorption that is under 1 per μm, but can still matter in a thick piece, begins at the least direct gap of 3.14 eV.", "Some polarisation reaches 1 per μm at 3.44 eV, and at 4.19 eV all of them do, a spread of 0.74 eV. By axis, it is first reached at 4.19 eV along a, 3.44 eV along b and 3.47 eV along c. In between, the strongest absorption falls back to 0.63 per μm, at 3.80 eV.", "Up to 10 eV, the mean ε₂, smoothed by 0.1 eV, has peaks of 0.73 at 3.6 eV, 1.6 at 5.2 eV, 1.2 at 7.8 eV and 1.1 at 9.3 eV.", "Sunlight (AM1.5G) offers 1.2 mA/cm² above the band gap of 3.14 eV, of which a film 500 nm thick on a mirror, with no reflection at its front, absorbs 0.5. With only the radiative loss of a perfect absorber with that gap, a film's efficiency would be 1.3%. That is as uncertain as the absorption near the edge.", "The shift exceeds the gap that it corrects, so the strength of the absorption near the edge is uncertain. Where that absorption is strong, the index is uncertain too, even at long wavelengths. In a magnet one shift for all transitions is crude, and those within an ion's own shell, which colour many such crystals, are missing. If p, d or f levels of Tl form a band edge, spin–orbit coupling mixes them, which can brighten a weak or forbidden transition, though not one that parity forbids, and can shrink the spread between polarisations.", "The remaining notes are on the crystal's structure and ground state.", "Without a U, the gap in r²SCAN of a compound with moments on an open d shell can be several times too narrow."]}, "run_times": {"this_property": ["HSE06 single point with band energies (36 atoms, 18 k-points, bands at 6 k-points, spin-polarised): 79 s on 32 vCPUs (Intel Xeon).", "r²SCAN single point with independent-particle optics (36 atoms, 72 k-points, 36-point k-mesh for the optics, 293 bands, k·p interpolation between the k-points, spin-polarised): 2.3 min on 16 vCPUs (Intel Xeon).", "r²SCAN single point with independent-particle optics (36 atoms, 72 k-points, 1 k-point for the optics, 49 empty bands, spin-polarised): 91 s on 16 vCPUs (Intel Xeon).", "Together these used 1.7 vCPU-hours."]}}